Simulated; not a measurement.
{"step": "SiH2OH* → SiH2* + OH*", "face": "hexagonal MoSi₂(10-11)", "about": "Part of a network of reactions for the thermal atomic layer deposition of MoSi2 on itself. The slab was cut from the crystal at rev-vdW-DF2's lattice (a = 4.612, c = 6.600 Å), and is 6.8 Å thick, with its lowest 45% of atoms held and Si outermost. In rev-vdW-DF2 it had the lowest surface energy, by only 0.7%, of 24 endings of 6 low-index faces that aren't polar, each in its smallest cell, at chemical potentials midway between those of the film's equilibria with its two neighbouring solids. In rev-vdW-DF2's tests of this slab with Cl, CO and an adatom, a finer k-mesh than the energies' moved an energy of adsorption by up to 0.02 eV (1.5%), a wider cell (where the site was the same) by 0.02 eV (1.3%), and more held layers by 0.03 eV (2.0%), where the percentages are of those energies' mean size. The solid MoSi2 of a cycle's reactions is the usual form, against which this one's static energy is +0.028 eV an atom in rev-vdW-DF2. The film is taken to be this form of the crystal, though it may grow in another, or be amorphous.", "method": "Plane-wave PAW DFT in our DFT code. rev-vdW-DF2 made the structures and vibrations, from starts that learned potentials proposed, and r²SCAN+rVV10, optB88-vdW and RPBE are single points on those structures. optB88-vdW is close kin to rev-vdW-DF2, so their agreement shows little, and RPBE has no dispersion, so it binds large fragments too weakly. A star marks what is adsorbed. Each fragment is alone in its cell on a clean face, where a film that grows is crowded and rough. Energies are electronic, with no zero-point energy unless they say so. The slab is Mo18Si42, with its lowest 27 atoms held, in a cell of 1.07 nm² by 22.5 Å, with a dipole correction. Its k-mesh is 2×2 shifted for structures and 3×3 for energies, which are extrapolated from a Gaussian smearing of 0.2 eV. Each energy had a search for lower electronic states. rev-vdW-DF2's also tested for a magnet, and the other methods have spin only where it found one. Wavenumbers are with the slab held still, so by the reduced mass the stretch of a bond to one of its atoms is too low, by up to about half where that atom is much the lighter. Reactants and products are each at their lowest found, and apart, from runs that aren't among those timed here. Atoms count as bonded within 1.22 times the sum of their covalent radii plus 0.1 Å, and hollows of different stacking aren't told apart.", "search": "The learned potential PET-MAD began 18 scans and 40 guesses with the bonds half made, and refined the lowest, which it also tried at 24 other places. Another learned potential climbed from 32 copies of the lowest tops. DFT tried 3 of the lowest paths, and a lower one may exist. Moves between sites and conformers are taken to be faster than the step. One calculator jumped between all these structures, which is the likely cause of any warning on its trajectory's energy.", "known_errors": ["Against 15 barriers of small molecules on Ru, Rh, Ir and NiAl, derived from measurements (three are those of functionals that match molecular beams, one of them RPBE), the mean absolute error was 0.41 eV (46% of the mean size) in rev-vdW-DF2, 0.50 (55%) in r²SCAN+rVV10, 0.35 (39%) in optB88-vdW and 0.16 (18%) in RPBE. On average rev-vdW-DF2 put the 7 from the gas 0.56 eV (77%) too low, the 5 splittings on the surface 0.29 eV (31%) too low and the 3 recombinations 0.28 eV (22%) too high. In rev-vdW-DF2, 29 differences between them of over 0.2 eV (0.87 on average) were 58% off, and 86% had the right sign. So rev-vdW-DF2 missed our pass mark (0.2 eV and 25%, with differences under 50% off and 85% right in sign). RPBE met it. Trends between faces are barely tested. No measured case had a halogen, a precursor or a large ligand, or was on Mo or a silicide.", "A random 162 steps were searched again on PET-MAD alone, about three times as hard and from another seed. In rev-vdW-DF2 its top was over 0.1 eV lower (about 14% of a typical barrier) in 24, and that much higher in 11. Only 10 of the lower ones were converged saddles that lead to the products, and those were at most 0.5 eV lower.", "As a test of the program alone, VASP made r²SCAN+rVV10 single points on the same structures for 1099 steps of smaller fragments without spin. Its barriers differed from our DFT code's by a mean 0.004 eV (0.6% of their mean size), and by at most 0.03."], "outcome": "The top is a saddle that was converged on DFT's forces, with a negative curvature along its mode. DFT relaxations from its two sides gave the structures before and after it. Those could stop at 0.05 eV/Å, so either may be a shelf and no true minimum.", "top_above_the_reactants_eV": {"rev-vdW-DF2": 0.18, "r²SCAN+rVV10": 0.25, "optB88-vdW": 0.11, "RPBE": 0.03, "range": "0.22 eV, 154% of their mean size (0.14 eV without RPBE)"}, "reaction_energy_eV": {"rev-vdW-DF2": -0.09, "r²SCAN+rVV10": -0.12, "optB88-vdW": -0.07, "RPBE": -0.14, "range": "0.07 eV, 67% of their mean size (0.05 eV without RPBE)", "signs": "agree"}, "rates": {"about": "By transition-state theory, at kT/h over the highest in free energy of the top and the two sides, with no tunnelling, diffusion or count of equivalent paths. Where two fragments meet, a constant is per site, and is to be multiplied by both coverages. The adsorbate's atoms vibrate harmonically on a rigid slab, with imaginary modes and those under 50 cm⁻¹ raised to that, which understates the entropy of what is loosely bound.", "°C": [200, 300, 400], "forward": {"rev-vdW-DF2_zero_point_change_to_the_top_eV": -0.01, "rev-vdW-DF2_prefactor_over_the_top_at_300_°C_per_s": "1.6e+13", "log10_rate_constant_per_s": {"rev-vdW-DF2": [11.3, 11.7, 12.0], "r²SCAN+rVV10": [10.6, 11.1, 11.5], "optB88-vdW": [12.2, 12.4, 12.6], "RPBE": [12.9, 13.0, 13.1], "range": [2.3, 1.9, 1.6], "range_without_RPBE": [1.6, 1.3, 1.1]}}, "backward": {"rev-vdW-DF2_zero_point_change_to_the_top_eV": 0.04, "rev-vdW-DF2_prefactor_over_the_top_at_300_°C_per_s": "6.8e+12", "log10_rate_constant_per_s": {"rev-vdW-DF2": [9.5, 10.1, 10.5], "r²SCAN+rVV10": [8.5, 9.2, 9.8], "optB88-vdW": [10.4, 10.9, 11.2], "RPBE": [10.6, 11.0, 11.3], "range": [2.1, 1.8, 1.5], "range_without_RPBE": [1.9, 1.7, 1.4]}}}, "in_rev-vdW-DF2": {"apart": {"SiH2OH*": "O to 1 Si; Si to 2 Mo and 2 Si; H to 1 Mo", "OH*": "O to 1 Mo and 1 Si", "SiH2*": "Si to 2 Mo and 2 Si; H to 1 Mo"}, "along_the_path": {"before": {"eV_against_the_top_on_the_structures_mesh": -0.09, "parting_O1–Si3_Å": 1.9, "bonded": "O to 1 Si; Si to 1 Mo and 2 Si"}, "top": {"eV_against_the_top_on_the_structures_mesh": 0.0, "parting_O1–Si3_Å": 2.37, "bonded": "O to 1 Si; Si to 1 Mo and 2 Si"}, "after": {"eV_against_the_top_on_the_structures_mesh": -0.09, "parting_O1–Si3_Å": 3.08, "bonded": "O to 1 Si; Si to 1 Mo and 1 Si"}}, "at_the_top": {"bonds_to_the_slab_Å": {"O1–Si(s)": [1.74], "Si3–Mo(s)": [2.49], "Si3–Si(s)": [2.58, 2.89]}, "own_bonds_Å": {"O1–H2": 0.98, "Si3–H4": 1.5, "Si3–H5": 1.5}, "bader_charge_e": -0.6, "bader_charges_e": {"O1": -1.38, "H2": 0.56, "Si3": 1.5, "H4": -0.64, "H5": -0.65}, "work_function_eV": {"clean": 5.07, "with_it": 4.78}, "d_band_centre_of_the_bonded_atoms_when_clean_eV": -0.1, "largest_move_of_a_slab_atom_Å": 0.22, "wavenumbers_cm-1": "137i 121 160 204 309 383 494 541 559 694 859 923 2104 2119 3602", "structure_Å": "O1 0.00 0.00 1.23; H2 0.69 -0.42 1.78; Si3 -2.34 -0.35 1.17; H4 -2.60 0.56 2.34; H5 -2.08 -1.71 1.74; Si(s) 0.04 -0.33 -0.47; Mo(s) -2.35 0.36 -1.21; Si(s) -4.57 -1.01 0.05"}}, "doubts": ["Some of these results are doubtful; see the notes after them."], "notes_on_the_results": {"doubts": ["SiH2OH* moves an atom of the slab by 1.04 Å, so it doesn't simply lie on the face as that was cut."]}, "run_times": ["a search for a fragment's poses with the learned potential PET-MAD (65 atoms): 213 s on 16 vCPUs (Intel Xeon).", "a search for a step's saddles with the learned potential PET-MAD (65 atoms): 681 s on 16 vCPUs (AMD EPYC).", "rev-vdW-DF2 search for a saddle and its ends in our DFT code, with the learned potential PET-MAD choosing the steps (65 atoms): 379 s on 16 vCPUs (AMD EPYC).", "rev-vdW-DF2 relaxation of a slab in our DFT code (60 atoms): 35 s on 16 vCPUs (Intel Xeon).", "rev-vdW-DF2 single point on a slab in our DFT code, with a search for lower electronic states, 3 runs (60 to 65 atoms): 17 to 202 s each on 16 vCPUs (AMD EPYC).", "r²SCAN+rVV10 single point on a slab in our DFT code, with a search for lower electronic states, 2 runs (60 to 65 atoms): 61 to 120 s each on 16 vCPUs (AMD EPYC).", "optB88-vdW single point on a slab in our DFT code, with a search for lower electronic states, 2 runs (60 to 65 atoms): 47 to 101 s each on 16 vCPUs (Intel Xeon).", "RPBE single point on a slab in our DFT code, with a search for lower electronic states, 2 runs (60 to 65 atoms): 19 to 34 s each on 16 vCPUs (AMD EPYC, Intel Xeon).", "searches for saddles and their ends with a learned potential, and not DFT (65 atoms): 28 s on one shared H100.", "rev-vdW-DF2 force constants of an adsorbate by finite differences in our DFT code (65 atoms): 276 s on 16 vCPUs (AMD EPYC)."]}